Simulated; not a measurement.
{"formula": "ScAuZnIn", "space_group": "F-43m", "property": "relaxed structure and formation energy", "method": {"name": "r²SCAN", "program": "our DFT code", "known_error": "On alloys and other crystals with few anions or none in our tests, it missed measured formation enthalpies by 0.05 eV per atom and volumes by 1.5% on average. Its competing phases and elements may have used any of our builds. Put on one zero, their energies agreed within 0.13 meV per atom in nine of ten, but about one magnetic run in fifty ended in another state."}, "notes": ["A learned potential took the relaxation's first steps, and DFT finished it. No distortion of lower symmetry was looked for, except any that an order of spins or orbitals brings, so the crystal may be unstable against one.", "The values with spin–orbit coupling rest on a further run, with no atom moved. All the others leave it out. In our tests on six compounds, our DFT code and VASP differed by 0.01 eV per atom on average in the coupling's effect on the formation energy.", "The hull is built from a list of measured and predicted phases of these elements, in the same method. Most of those were relaxed by a learned potential and then loosely by DFT, which in a few left the potential's cell as it was.", "In our tests the cohesive energies of 22 transition metals missed by 0.4 eV per atom on average, and a compound carries its elements' errors in proportion.", "The states at the Fermi level are averaged over about 0.1 eV.", "Our list of phases has no other structure of this formula, so none was compared."], "values": {"formation_energy_eV_per_atom": -0.501, "energy_above_hull_meV_per_atom": 75, "cohesive_energy_eV_per_atom": 3.33, "band_gap_eV": 0.0, "states_at_fermi_level_per_eV_per_atom": 0.28, "unenhanced_sommerfeld_coefficient_mJ_per_K2_per_mol_of_atoms": 0.66, "density_g_per_cm3": 9.47, "volume_Å3_per_atom": 18.51, "magnetic_order": "none", "formation_energy_with_spin_orbit_eV_per_atom": -0.514, "band_gap_with_spin_orbit_eV": 0.0, "states_at_fermi_level_with_spin_orbit_per_eV_per_atom": 0.29, "dimensions_of_bonding": 3, "is_polar": false, "nearest_neighbours_Å": {"Au–In": 2.89, "Sc–Au": 2.89, "Sc–Zn": 2.89}, "neighbours": {"Sc": "4 Au at 2.89 Å, 4 Zn at 2.89 Å and 6 In at 3.33 Å", "Au": "4 In at 2.89 Å, 4 Sc at 2.89 Å and 6 Zn at 3.33 Å", "Zn": "4 Sc at 2.89 Å, 4 In at 2.89 Å and 6 Au at 3.33 Å", "In": "4 Au at 2.89 Å, 4 Zn at 2.89 Å and 6 Sc at 3.33 Å"}, "lowest_mixture_of_other_formulas": [{"formula": "ScAuIn", "space_group": "P-62c", "share_of_atoms": 0.632, "formation_energy_eV_per_atom": -0.748, "structure_is_by_analogy": true}, {"formula": "Sc2Zn17", "space_group": "R-3m", "share_of_atoms": 0.279, "formation_energy_eV_per_atom": -0.212, "structure_is_by_analogy": true}, {"formula": "AuIn2", "space_group": "Fm-3m", "share_of_atoms": 0.059, "formation_energy_eV_per_atom": -0.312, "structure_is_from": "the Materials Project"}, {"formula": "ScAu2", "space_group": "I4/mmm", "share_of_atoms": 0.029, "formation_energy_eV_per_atom": -0.874, "structure_is_from": "the Materials Project"}], "energy_above_that_mixture_meV_per_atom": 75}, "structure": {"cell": {"a": 6.666}, "sites": [["Sc", "4a", 0, 0, 0], ["Au", "4c", 0.25, 0.25, 0.25], ["Zn", "4d", 0.75, 0.75, 0.75], ["In", "4b", 0.5, 0.5, 0.5]], "relaxed_in": "r²SCAN", "before_relaxation": {"source": "a calculated one from the Alexandria database", "space_group": "F-43m", "cell": {"a": 6.725}, "sites": [["Sc", "4a", 0, 0, 0], ["Au", "4c", 0.25, 0.25, 0.25], ["Zn", "4d", 0.75, 0.75, 0.75], ["In", "4b", 0.5, 0.5, 0.5]]}}, "notes_on_the_results": {"notes": ["The formation energy is relative to hcp Sc (ferromagnetic in r²SCAN, unlike the real metal; the moments lower that metal by about 40 meV per Sc atom), fcc Au, hcp Zn and tetragonal In.", "No lower state came from starting with parallel spins."]}, "run_times": {"relaxation_and_ground_state": ["The learned potential PET-MAD, first guess at the structure, which DFT may not use (4 atoms): 11 s on 4 vCPUs (Intel Xeon).", "Our DFT code, r²SCAN single point, 4 runs (4 atoms): from 5 s to 10 s (both of those: 432 k-points, spin-polarised, light settings) on 4 vCPUs (AMD EPYC), summing to 27 s.", "Our DFT code, r²SCAN relaxation, 2 runs (4 atoms): 12 s (8×8×8 k-mesh, 5 steps) and 12 s (14×14×14 k-mesh, 2 steps) on 4 vCPUs (AMD EPYC).", "Our DFT code, r²SCAN single point with band energies (4 atoms, 9×9×9 k-mesh, bands at 108 k-points): 9 s on 4 vCPUs (AMD EPYC).", "Our DFT code, r²SCAN single point with density of states (4 atoms, 12×12×12 k-mesh): 10 s on 4 vCPUs (AMD EPYC).", "Our DFT code, r²SCAN+SOC single point with density of states (4 atoms, 12×12×12 k-mesh): 14 s on 16 vCPUs (AMD EPYC).", "Together these used 9.1 vCPU-minutes."]}}